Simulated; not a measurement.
{"formula": "Ru3PdGa4", "space_group": "Pmmm", "property": "electric field gradients and quadrupole couplings", "method": {"name": "r²SCAN", "program": "our DFT code", "known_error": "In our tests on 74 crystals, 83 quadrupole couplings of various elements lay typically 10% from the measured ones, and within 25% four times in five, though small ones can be far off."}, "notes": ["The gradients are for atoms at rest. Vzz is the tensor's principal value of largest size. A coupling is the size of eQVzz/h, for the isotope's tabulated quadrupole moment Q (Stone, IAEA, INDC(NDS)-0833, 2021). A site's number counts its element's sites in the structure's order.", "The gradient at Pd is what is left of large parts that cancel. In our repeats of gradients over 0.3 × 10²¹ V/m² that passed our other checks, our DFT code's and VASP's sizes differed by over a quarter at 3 of 36 sites of Pd and 12 of 55 of Pt."], "caution": "Some of these results are doubtful; see the notes after them.", "structure": {"cell": {"a": 3.06, "b": 4.209, "c": 8.483}, "sites": [["Ru", "1a", 0, 0, 0], ["Ru", "2r", 0, 0.5, 0.2582], ["Pd", "1c", 0, 0, 0.5], ["Ga", "1f", 0.5, 0.5, 0], ["Ga", "1h", 0.5, 0.5, 0.5], ["Ga", "2s", 0.5, 0, 0.2408]], "relaxed_in": "r²SCAN", "starting_structure": "a calculated one from the Alexandria database"}, "values": {"sites": {"Ru1": {"Vzz_1e21_V_per_m2": 0.73, "asymmetry": 0.79, "isotope": "101Ru", "quadrupole_coupling_size_MHz": 8.1, "highest_NQR_line_MHz": 2.22}, "Ru2": {"Vzz_1e21_V_per_m2": -1.49, "asymmetry": 0.39, "isotope": "101Ru", "quadrupole_coupling_size_MHz": 16.5, "highest_NQR_line_MHz": 4.83}, "Pd": {"Vzz_1e21_V_per_m2": 4.88, "asymmetry": 0.5, "isotope": "105Pd", "quadrupole_coupling_size_MHz": 77.8, "highest_NQR_line_MHz": 22.3}, "Ga1": {"Vzz_1e21_V_per_m2": -1.61, "asymmetry": 0.99, "isotope": "69Ga", "quadrupole_coupling_size_MHz": 6.67, "highest_NQR_line_MHz": 3.85}, "Ga2": {"Vzz_1e21_V_per_m2": 6.36, "asymmetry": 0.41, "Vzz_axis": "along b", "isotope": "69Ga", "quadrupole_coupling_size_MHz": 26.3, "highest_NQR_line_MHz": 13.5}, "Ga3": {"Vzz_1e21_V_per_m2": 2.44, "asymmetry": 0.37, "Vzz_axis": "along c", "isotope": "69Ga", "quadrupole_coupling_size_MHz": 10.1, "highest_NQR_line_MHz": 5.15}}}, "ground_state": {"method": "r²SCAN", "program": "our DFT code", "energy_above_hull_meV_per_atom": 2, "magnetic_order": "none"}, "notes_on_the_results": {"notes": ["By Löwdin's projections, Ga1's p orbital along the axis of Vzz holds 0.72 electrons, and the two across it 0.71 each on average; Ga2's p orbital along the axis of Vzz holds 0.68 electrons, and the two across it 0.74 each on average; Ga3's p orbital along the axis of Vzz holds 0.70 electrons, and the two across it 0.73 each on average. These counts move charge from anions to cations, so they compare only between sites with like neighbours, and to about 0.03 electron. In our tests an imbalance of under 0.2 electron followed the gradient poorly.", "At Ru1, Ru2 and Pd, a coarser mesh of k-points may change the gradient by up to a quarter, or by 0.04 × 10²¹ V/m² where it is small.", "Where the asymmetry is near 1, Vzz's sign and axis say little."]}, "run_times": {"this_property": ["Our DFT code, r²SCAN single point with electric field gradients, 2 runs (8 atoms): 11 s (1,650 k-points) and 23 s (3,528 k-points) on 16 vCPUs (AMD EPYC).", "Our DFT code, r²SCAN single point (8 atoms, 800 k-points): 33 s on 4 vCPUs (AMD EPYC).", "Together these used 11 vCPU-minutes."]}}